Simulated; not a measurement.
{"formula": "CuMgO2", "space_group": "Cmmm", "property": "magnetic ground state among collinear orders", "method": {"name": "r²SCAN", "program": "dft", "known_error": "On oxides and halides that come out as metals without a U in our tests, it told rightly whether a magnet has a net moment or is an antiferromagnet in 25 of 44, and gave moments to 32 of 38 that have no magnetic order. Its competing phases and elements may have used any of our builds. Put on one zero, their energies agreed within 0.13 meV per atom in nine of ten, but about one magnetic run in fifty ended in another state."}, "notes": ["The moments are spins alone, and a site's is that within a sphere whose radius is about 0.4 of its atom's shortest bond.", "A label such as Cu1 counts that element's sites, in the structure's order.", "Without a U, r²SCAN can turn an insulating oxide or halide with moments into a metal.", "r²SCAN can give a metal moments that are too large, or that the real one lacks, and can choose the wrong order."], "caution": "Some of these results are doubtful; see the notes after them.", "structure": {"cell": {"a": 5.467, "b": 10.644, "c": 2.861}, "sites": [["Cu", "2a", 0, 0, 0], ["Cu", "2b", 0.5, 0, 0], ["Mg", "4f", 0.25, 0.25, 0.5], ["O", "4i", 0, 0.1742, 0], ["O", "4j", 0, 0.3889, 0.5]], "relaxed_in": "r²SCAN", "starting_structure": "a calculated one from the Alexandria database"}, "values": {"magnetic_order": "antiferromagnetic", "kind_of_order_is_decided_in_this_method": true, "net_moment_μB_per_formula_unit": 0.0, "site_moments_μB": {"Cu1": [0.21, -0.21], "Cu2": [0.21, -0.21], "O2": [0.05, -0.05]}, "list_of_orders": [{"order": "the ground state's order (spins opposed in none of the Cu1–Cu2 pairs at 2.74 Å and all at 5.32 Å)", "energy_meV_per_magnetic_atom": -12.1}, {"order": "spins opposed in all of the Cu1–Cu2 pairs at 2.74 Å and all at 5.32 Å", "energy_meV_per_magnetic_atom": -10.4}, {"order": "spins opposed in half of the Cu1–Cu2 pairs at 2.74 Å and half at 5.32 Å", "energy_meV_per_magnetic_atom": -7.5}, {"order": "parallel spins", "energy_meV_per_magnetic_atom": 0}]}, "ground_state": {"method": "r²SCAN", "program": "dft", "energy_above_hull_meV_per_atom": 132}, "notes_on_the_results": {"notes": ["By their coarse meshes of k-points, the list's energies can be several meV off.", "Another structure of this formula, one from the Materials Project in space group Cmme, lies 94 meV per atom below the crystal.", "Spins are parallel out to 3.96 Å, and opposed in all of the Cu1–Cu2 pairs at 5.32 Å and in none of the Cu1–Cu1 pairs at 5.47 Å. The spins form alternating (010) layers, 5.3 Å apart.", "This is the lowest state found from 11 collinear starts. The list's distances and energies, per Cu, are from rougher runs with fewer k-points, on the structure relaxed from parallel spins. With the two compared states relaxed and with the full k-points, this state lies 11.3 meV per Cu below parallel spins. The list leaves out further states, from +0.1 up."]}}